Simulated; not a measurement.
{"formula": "MoSe2", "space_group": "P6_3/mmc", "property": "a dopant's or impurity's charge states, levels and formation energy", "of": {"defect": "interstitial Al"}, "series": ["Guests between the atoms in MoSe2 (P6_3/mmc)", "Al between the atoms in different crystals"], "results": {"r²SCAN+rVV10": {"method": {"name": "r²SCAN+rVV10 supercell at one k-point, searched from several starting structures in PBEsol, corrected for its size, and set against HSE06's band edges, with the energies of the states that are stable or nearly so from a larger supercell of 114 atoms at four k-points", "program": "VASP 6.6.1 for the supercells and the alignment of the band edges, and our DFT code for the host's permittivities, gap in HSE06 and competing phases, with our own scripts for the search, the relaxations and the size correction", "known_error": "As it's run here, against 10 measured levels of interstitials (all in Si or Ge), this method was 0.08 eV off on average, or 7% of the gap (18% at worst), where guessing mid-gap is 27% off. Any that it didn't find in the gap (2) count as at its edge. That passed our mark. The tests of the method as it's run here weren't blind: the calculation, and our rules for which values count, were refined after results on those cases had been seen, though nothing was fitted to them. Formation energies were checked only for 8 interstitial 3d metals in Si, and were 0.43 eV (16%) from measured ones on average, and mostly too low.", "formation_energies": "They are VASP's, all lowered by 0.03 eV, which is our DFT code's difference from it on single points at a charge of +1, each with its own elements. That is because VASP's PAW files here are lighter."}, "values": {"host_band_gap_in_HSE06_eV": 1.39, "stable_charges": [2, 1, 0], "further_charges_may_be_stable": true, "transition_levels": [{"charges": "+2/+1", "above_valence_band_eV": 0.35, "below_conduction_band_eV": 1.04}, {"charges": "+1/0", "rests_on": "a hydrogen-like model with r²SCAN's band mass", "above_valence_band_eV": 1.34, "below_conduction_band_eV": 0.05, "kind": "shallow donor"}], "formation_energy_with_fermi_level_at_valence_band_top_eV": {"+2": 1.46, "+1": 1.81, "0": 3.15}, "formation_energy_with_fermi_level_in_mid_gap_eV": 2.51, "growth_for_these_energies": {"favours_the_defect": "most", "chemical_potentials_from_elements_at_0_K_eV": {"Al": -0.82}, "in_equilibrium_with": ["solid Mo₃Al from the Materials Project", "solid Al₂Se₃ from the Materials Project"]}, "unpaired_electrons": {"+2": 1, "+1": 0}, "capture_of_a_carrier": {"check_of_the_relaxation_energy": {"method": "r²SCAN+rVV10 in VASP, on its own structures, corrected for each cell's size", "in_the_first_supercell_at_one_k_point_eV": 0.02, "in_114_atoms_with_four_k_points_eV": 0.01}, "charge_before": 2, "captures": "electron", "zero_phonon_line_eV": 1.04, "relaxation_energy_eV": 0.02, "mean_phonon_energy_meV": null, "huang_rhys_factor": null, "classical_barrier_to_nonradiative_capture_eV": null, "emission_peak_if_radiative_eV": 1.02, "emission_width_at_300_K_eV": 0.07}}, "bader_charges": {"method": "Bader's partition of r²SCAN+rVV10's density in our DFT code, on VASP's structures and spins, in units of e. They are usually much smaller than formal charges.", "by_the_cell's_charge": {"+3": {"guest": 2.22, "nearest_neighbours": [{"element": "Se", "count": 6, "mean_charge": -0.78, "in_the_perfect_crystal": -0.53}]}, "+2": {"guest": 2.05, "nearest_neighbours": [{"element": "Se", "count": 6, "mean_charge": -0.78, "in_the_perfect_crystal": -0.53}]}, "+1": {"guest": 1.87, "nearest_neighbours": [{"element": "Se", "count": 6, "mean_charge": -0.77, "in_the_perfect_crystal": -0.53}]}}}, "second_code": {"method": "Our DFT code repeated the stable states in r²SCAN+rVV10 as single points on VASP's structures and spins, with its own PAW files and its own energies of the elements. It then searched each for a lower electronic state, with the spin free and the atoms held. The structures, the band edges, any change in a larger supercell and any hydrogen-like estimate are taken from the first calculation, so those aren't checked.", "levels_above_valence_band": {"(+2/+1)": {"VASP_eV": 0.35, "dft_eV": 0.37, "difference_as_percent_of_the_gap": 1.0}}, "formation_energy_from_the_elements_in_mid_gap": {"VASP_eV": 1.72, "dft_eV": 1.69, "difference_as_percent": -1.9}, "search_by_charge": {"+3": "It found no state more than 0.05 eV lower.", "+2": "It found no state more than 0.05 eV lower.", "+1": "It found no state more than 0.05 eV lower."}}, "g0w0": {"method": "Our DFT code ran G₀W₀ from r²SCAN, without spin–orbit coupling, on the host's own cell, with a k-mesh of 5×5×2, and on the defect's closed shells, with the supercell's 54 sites and one k-point. A closed shell's quasiparticle gives the level with the atoms held, and our own code corrects that for the cell's size, taking its charge as a point. It also adds the change that treating the layers as dielectric slabs makes to r²SCAN+rVV10's level in that cell. VASP's energy of the relaxation that follows is added where an electron leaves, and subtracted where one arrives. A level that takes several electrons at once is the mean of its steps. These levels weren't converged in the cell's size or checked against measurements, and a d or f level can depend strongly on the functional from which G₀W₀ starts.", "host's_gap_eV": 1.3, "levels": {"(+2/+1)": {"r²SCAN+rVV10's_level_as_percent_of_HSE06's_gap": 25, "G₀W₀'s_level_above_its_valence_band_eV": 0.14, "as_percent_of_its_gap": 11, "steps": [{"from_charge": 1, "to_charge": 2, "G₀W₀'s_level_with_the_atoms_held_eV": 0.14, "r²SCAN+rVV10's_relaxation_energy_eV": 0.04, "change_in_a_larger_supercell_eV": -0.04}]}}}}, "HSE06": {"method": {"name": "HSE06 supercell at one k-point, with the atoms relaxed from where r²SCAN+rVV10 left them after a search in PBEsol, and corrected for its size, with r²SCAN+rVV10's changes of energy in a larger supercell of 114 atoms at four k-points", "program": "Our DFT code, after the semilocal runs in VASP 6.6.1, with our own scripts for the search, the relaxations and the size correction", "known_error": "As it's run here, against 9 measured levels of interstitials (all in Si or Ge), this method was 0.13 eV off on average, or 12% of the gap (28% at worst), where guessing mid-gap is 26% off. Any that it didn't find in the gap (2) count as at its edge. That missed our pass mark, since it lacked over a fifth of the levels. It gave no value for 1 more. The tests of the method as it's run here weren't blind: the calculation, and our rules for which values count, were refined after results on those cases had been seen, though nothing was fitted to them."}, "values": {"host_band_gap_eV": 1.41, "stable_charges": [3, 2, 1, 0], "further_charges_may_be_stable": true, "transition_levels": [{"charges": "+3/+2", "above_valence_band_eV": 0.01, "below_conduction_band_eV": 1.41}, {"charges": "+2/+1", "above_valence_band_eV": 0.32, "below_conduction_band_eV": 1.09}, {"charges": "+1/0", "rests_on": "a hydrogen-like model with r²SCAN's band mass", "above_valence_band_eV": 1.36, "below_conduction_band_eV": 0.05, "kind": "shallow donor"}], "capture_of_a_carrier": {"check_of_the_relaxation_energy": {"method": "r²SCAN+rVV10 in VASP, on its own structures, corrected for each cell's size", "in_the_first_supercell_at_one_k_point_eV": 0.02, "in_114_atoms_with_four_k_points_eV": 0.01}, "charge_before": 2, "captures": "electron", "zero_phonon_line_eV": 1.09, "relaxation_energy_eV": 0.03, "mean_phonon_energy_meV": null, "huang_rhys_factor": null, "classical_barrier_to_nonradiative_capture_eV": null, "emission_peak_if_radiative_eV": 1.05, "emission_width_at_300_K_eV": 0.1}}}, "DD-RSH-CAM": {"method": {"name": "DD-RSH-CAM supercell at one k-point, with the atoms relaxed from where r²SCAN+rVV10 left them after a search in PBEsol, and corrected for its size, with r²SCAN+rVV10's changes of energy in a larger supercell of 114 atoms at four k-points", "program": "Our DFT code, after the semilocal runs in VASP 6.6.1, with our own scripts for the search, the relaxations and the size correction", "known_error": "As it's run here, against 9 measured levels of interstitials (all in Si or Ge), this method was 0.23 eV off on average, or 20% of the gap (54% at worst), and mostly too high, where guessing mid-gap is 26% off. Any that it didn't find in the gap (2) count as at its edge. That missed our pass mark, since it lacked over a fifth of the levels. It gave no value for 1 more. The tests of the method as it's run here weren't blind: the calculation, and our rules for which values count, were refined after results on those cases had been seen, though nothing was fitted to them."}, "values": {"host_band_gap_eV": 1.38, "stable_charges": [2, 1, 0], "further_charges_may_be_stable": true, "transition_levels": [{"charges": "+2/+1", "above_valence_band_eV": 0.28, "below_conduction_band_eV": 1.1}, {"charges": "+1/0", "rests_on": "a hydrogen-like model with r²SCAN's band mass", "above_valence_band_eV": 1.33, "below_conduction_band_eV": 0.05, "kind": "shallow donor"}], "capture_of_a_carrier": {"check_of_the_relaxation_energy": {"method": "r²SCAN+rVV10 in VASP, on its own structures, corrected for each cell's size", "in_the_first_supercell_at_one_k_point_eV": 0.02, "in_114_atoms_with_four_k_points_eV": 0.01}, "charge_before": 2, "captures": "electron", "zero_phonon_line_eV": 1.1, "relaxation_energy_eV": 0.02, "mean_phonon_energy_meV": null, "huang_rhys_factor": null, "classical_barrier_to_nonradiative_capture_eV": null, "emission_peak_if_radiative_eV": 1.08, "emission_width_at_300_K_eV": 0.08}}}}, "agreement": "The functionals r²SCAN+rVV10, HSE06 and DD-RSH-CAM agree that this defect can turn positive (a donor level), but not on its charges: in r²SCAN+rVV10 and DD-RSH-CAM it is stable at a charge of +2, +1 and 0; in HSE06 at +3, +2, +1 and 0. A level counts here however deep it is, and needn't dope the crystal. In r²SCAN+rVV10 a state at a disputed charge isn't counted, so that difference may not be real. Further charges may be stable in each. Of the levels that can be compared, (+2/+1) differs most: r²SCAN+rVV10, HSE06 and DD-RSH-CAM put it 25%, 23% and 20% of the way up their gaps, and differ by 5% of the gap. These results aren't independent: the hybrids start from r²SCAN+rVV10's structures and spins, or from each other's, and try no other charge, and r²SCAN+rVV10 takes HSE06's band edges.", "formation_energy_from_the_elements_in_mid_gap": {"about": "The guest comes from its element at 0 K, and any atom that it replaces returns to its own, so no compound limits their chemical potentials. The Fermi level is in the middle of HSE06's gap, and each method has its own lowest charge there. The elements have r²SCAN's structures and magnetic orders in each method, but for weak moments and moves worth under 0.05 eV, and any change that r²SCAN found in a larger supercell is added in each. Unless it's noted otherwise, the r²SCAN and rev-vdW-DF2 values are VASP's, shifted by our DFT code's difference from it on single points in r²SCAN. The HSE06 value comes from the same code and supercells as its levels, with no dispersion forces. The rev-vdW-DF2 value comes from single points in VASP on r²SCAN's structures and spins, at each charge within 0.5 eV of the lowest in r²SCAN. HSE06's and rev-vdW-DF2's formation energies haven't been checked against measurements.", "r²SCAN+rVV10": {"program": "VASP, shifted towards our DFT code", "charge": 1, "energy_eV": 1.69}, "HSE06": {"program": "our DFT code", "charge": 1, "energy_eV": 1.86, "by_charge_with_fermi_level_at_valence_band_top_eV": {"+3": 0.83, "+2": 0.83, "+1": 1.16}}, "rev-vdW-DF2": {"program": "VASP, shifted towards our DFT code", "charge": 1, "energy_eV": 1.5}, "agreement": {"on_the_sign": "they agree", "spread_eV": 0.36, "spread_as_percent_of_the_mean_size": 21}}, "explaining_quantities": {"about": "These are for the first supercell, and the charges that came out stable, except those whose energy is only an estimate. Each functional relaxes from the last one's structure, and stops once it's predicted to gain under 8 meV more (16 in r²SCAN, after its first step), so distances may be a few hundredths of an Å off its own minimum, or still the last one's. One k-point can split bonds that should be equal, by as much as 6% for a soft centre in a narrow gap, and so a splitting of that size doesn't show a real distortion. A guest's move off its site may be false too. Orbitals are Kohn–Sham ones at the supercell's one k-point, which misses the band edges, and count from that functional's own valence-band top with no correction for the cell's charge, so they aren't transition levels. The nearest atoms needn't all be bonded.", "host_band_edges_on_r²SCAN+rVV10's_structure_with_the_mean_potentials_aligned": {"r²SCAN+rVV10": {"valence_band_top_eV": 0.0, "conduction_band_bottom_eV": 0.98}, "HSE06": {"valence_band_top_eV": -0.24, "conduction_band_bottom_eV": 1.15}}, "host_static_permittivity_in_r²SCAN_principal_values": [6.8, 16.4, 16.4], "r²SCAN+rVV10": {"moments_and_shares": "within VASP's atomic spheres", "by_charge": {"+3": {"is_settled": false, "no_atom_moved_in_this_functional": true, "nearest_atoms_Å": {"Se": [2.51, 2.52, 2.52, 2.52, 2.53, 2.54]}, "largest_move_of_a_host_atom_Å": 0.05, "the_cell's_moment_μB": 0, "highest_filled_orbital": {"eV": -0.25, "percent_on_the_guest": 0}, "lowest_empty_orbital": {"eV": 0.39, "percent_on_the_guest": 10}}, "+2": {"no_atom_moved_in_this_functional": true, "nearest_atoms_Å": {"Se": [2.53, 2.54, 2.54, 2.54, 2.55, 2.55]}, "largest_move_of_a_host_atom_Å": 0.06, "the_cell's_moment_μB": 1, "moment_on_the_guest_μB": 0.1, "highest_filled_orbital": {"eV": 0.26, "percent_on_the_guest": 10}, "lowest_empty_orbital": {"eV": 0.49, "percent_on_the_guest": 9}}, "+1": {"nearest_atoms_Å": {"Se": [2.56, 2.56, 2.56, 2.56, 2.57, 2.57]}, "largest_move_of_a_host_atom_Å": 0.09, "the_cell's_moment_μB": 0, "highest_filled_orbital": {"eV": 0.37, "percent_on_the_guest": 10}, "lowest_empty_orbital": {"eV": 1.17, "percent_on_the_guest": 1}}}}, "HSE06": {"moments_and_shares": "Hirshfeld's and Voronoi's, in our DFT code", "by_charge": {"+3": {"nearest_atoms_Å": {"Se": [2.51, 2.52, 2.52, 2.52, 2.53, 2.53]}, "largest_move_of_a_host_atom_Å": 0.04, "the_cell's_moment_μB": 0, "highest_filled_orbital": {"eV": -0.27, "percent_on_the_guest": 0}, "lowest_empty_orbital": {"eV": 0.75, "percent_on_the_guest": 14}}, "+2": {"nearest_atoms_Å": {"Se": [2.54, 2.55, 2.55, 2.55, 2.55, 2.56]}, "largest_move_of_a_host_atom_Å": 0.05, "the_cell's_moment_μB": 1, "moment_on_the_guest_μB": 0.14, "highest_filled_orbital": {"eV": 0.34, "percent_on_the_guest": 15}, "lowest_empty_orbital": {"eV": 0.85, "percent_on_the_guest": 14}}, "+1": {"no_atom_moved_in_this_functional": true, "nearest_atoms_Å": {"Se": [2.57, 2.57, 2.58, 2.58, 2.58, 2.58]}, "largest_move_of_a_host_atom_Å": 0.09, "the_cell's_moment_μB": 0, "highest_filled_orbital": {"eV": 0.45, "percent_on_the_guest": 16}, "lowest_empty_orbital": {"eV": 1.59, "percent_on_the_guest": 4}}}}, "DD-RSH-CAM": {"moments_and_shares": "Hirshfeld's and Voronoi's, in our DFT code", "by_charge": {"+2": {"no_atom_moved_in_this_functional": true, "nearest_atoms_Å": {"Se": [2.55, 2.55, 2.56, 2.56, 2.56, 2.57]}, "largest_move_of_a_host_atom_Å": 0.06, "the_cell's_moment_μB": 1, "moment_on_the_guest_μB": 0.13, "highest_filled_orbital": {"eV": 0.27, "percent_on_the_guest": 15}, "lowest_empty_orbital": {"eV": 0.82, "percent_on_the_guest": 14}}, "+1": {"no_atom_moved_in_this_functional": true, "nearest_atoms_Å": {"Se": [2.57, 2.57, 2.57, 2.58, 2.58, 2.58]}, "largest_move_of_a_host_atom_Å": 0.09, "the_cell's_moment_μB": 0, "highest_filled_orbital": {"eV": 0.39, "percent_on_the_guest": 15}, "lowest_empty_orbital": {"eV": 1.59, "percent_on_the_guest": 3}}}}}, "structure": {"host": {"relaxed_in": "r²SCAN+rVV10", "relaxed_by": "our DFT code", "cell": {"a": 3.305, "c": 13.093}, "sites": [["Mo", "2c", "1/3", "2/3", 0.25], ["Se", "4f", "1/3", "2/3", 0.6234]], "starting_structure": "a calculated one from the Materials Project"}, "defect_in_r²SCAN+rVV10": {"supercell_vectors_Å": [[9.916, 0.0, 0.0], [4.958, 8.588, 0.0], [0.0, 0.0, 13.093]], "the_16_nearest_atoms_from_the_guest_by_charge_Å": {"+3, not settled": [["Se", 0.02, -1.88, 1.66], ["Se", -1.64, -0.94, -1.67], ["Se", -1.63, 0.98, 1.65], ["Se", 1.65, -0.94, -1.66], ["Se", 0.0, 1.91, -1.65], ["Se", 1.66, 0.97, 1.66], ["Mo", -1.65, -0.94, 3.31], ["Mo", 0.02, -1.91, -3.31], ["Mo", -1.65, 0.98, -3.31], ["Mo", 1.68, -0.95, 3.31], ["Mo", 1.68, 0.98, -3.31], ["Mo", 0.01, 1.94, 3.31], ["Se", -3.3, -1.89, 1.64], ["Se", 0.01, -3.81, -1.65], ["Se", -3.31, 1.93, -1.65], ["Se", 3.33, -1.89, 1.65]], "+2": [["Se", 0.01, -1.91, 1.66], ["Se", -1.65, 0.97, 1.67], ["Se", 0.0, 1.92, -1.66], ["Se", 1.66, -0.96, -1.67], ["Se", -1.66, -0.96, -1.67], ["Se", 1.67, 0.97, 1.67], ["Mo", -1.66, -0.95, 3.31], ["Mo", 0.01, -1.91, -3.32], ["Mo", 1.67, -0.96, 3.32], ["Mo", -1.66, 0.97, -3.32], ["Mo", 0.0, 1.93, 3.31], ["Mo", 1.67, 0.97, -3.32], ["Se", -3.31, -1.9, 1.65], ["Se", 0.0, -3.82, -1.65], ["Se", -3.31, 1.92, -1.65], ["Se", 3.32, -1.91, 1.65]], "+1": [["Se", 1.67, -0.95, -1.68], ["Se", -1.68, 0.95, 1.68], ["Se", 0.0, 1.94, -1.67], ["Se", -0.01, -1.94, 1.67], ["Se", 1.68, 0.96, 1.69], ["Se", -1.69, -0.96, -1.69], ["Mo", 0.0, 1.9, 3.33], ["Mo", 0.0, -1.9, -3.33], ["Mo", 1.65, -0.97, 3.33], ["Mo", -1.66, 0.97, -3.33], ["Mo", 1.66, 0.97, -3.33], ["Mo", -1.67, -0.97, 3.33], ["Se", 0.0, 3.81, 1.67], ["Se", 0.0, -3.81, -1.67], ["Se", 3.31, -1.93, 1.67], ["Se", 3.31, 1.93, -1.67]]}}}, "notes": {"on all the methods": ["Charges from +3 to +1 were calculated, in a supercell of 54 atoms whose images lie 9.9 Å apart. There, at one mean-value k-point, away from Γ, VASP relaxed 46 defect structures with PBEsol, and then, with r²SCAN+rVV10, the best at each charge that the defect held. A relaxation stops, often at its first step in the second functional, once it is predicted to gain under 4 meV more in the first or 8 meV in the second (16 after its first step), and that gain is counted. One that runs out of steps may have up to 50 meV left. The size correction (after Kumagai and Oba) uses a static permittivity of 6.8 to 16.4 by axis. That correction takes the crystal as uniform, and served for the search's comparisons of sites, structures and spins in PBEsol and r²SCAN+rVV10, and for relaxation energies. For the formation energies and levels it was then replaced, in each functional and supercell, by a like correction for a Gaussian charge in a stack of dielectric slabs, one for each layer, with 0.6 Å of vacuum between them and the same overall permittivities. That includes a dipole across the nearest gap between layers, whose size was matched to the far atoms' potentials. None of the tests against measurements used the slabs. Of the structures in PBEsol, 36 began from random places, at charges of +3, +2 and +1. Where PBEsol left other forms near the best there, the lowest few were relaxed in r²SCAN+rVV10 too. That stage found no clearly lower state that is counted.", "Only its likeliest places and some random ones were calculated, so a lower one may have been missed.", "A guest that takes a host atom's site, and leaves that atom between the others, can count as this defect too, but the search often misses such forms. The values aren't compared with those of the two as separate defects, which may cost less.", "Only the nearest neighbours are listed, so longer bonds may be left out.", "Every value leaves out spin–orbit coupling, which in r²SCAN+rVV10 hardly changes the host's gap.", "The host was relaxed with its symmetry kept. On a coarser k-mesh that both codes took, VASP's gap with the supercell's PAW files differs from our DFT code's in HSE06 by −0.001 eV (−0.1%), and in DD-RSH-CAM by +0.014 eV (+1.0%).", "DD-RSH-CAM's share of exact exchange comes from the electronic permittivity in r²SCAN, and wasn't made self-consistent. Fitted to the screening in the random-phase approximation on r²SCAN's bands, its inverse range is 1.35 Å⁻¹.", "The search can still miss a lower structure. In 91 settled defects of a random sample, twelve further random starting structures at each charge that they held lowered the least energy at some Fermi level by over 0.1 eV in 11, in r²SCAN's first supercell. The median of those falls was 0.4 eV (17% of the gap), and the largest 1.9 eV. Counting unstable charges too, 27 of 424 states fell by over 0.1 eV. This record's values include no such further random structures.", "To scale any error here, 0.1 eV is 7.2% of this crystal's gap in HSE06. The tests and other runs of ours that the methods' notes cite mostly used earlier builds of the programs."], "on r²SCAN+rVV10": ["Aligned by the mean electrostatic potential, HSE06's valence-band top lies 0.24 eV below r²SCAN+rVV10's, and its conduction-band bottom 0.18 eV above r²SCAN+rVV10's, whose gap is 0.98 eV with the supercell's settings. Unless it is said below, a deep level stays put while those edges move, so its depth changes by that edge's shift.", "With r²SCAN+rVV10, VASP also relaxed the states that are stable or nearly so in a larger supercell, of 114 atoms whose images lie 14.4 Å apart, and corrected them likewise. That changed their energies by +0.02 eV at +3, −0.05 eV at +2 and −0.09 eV at +1. In that cell they and the perfect crystal were last relaxed with four k-points in place of one, which by itself changed their energies by up to 0.02 eV. The results include those changes, while the structures and the relaxation that follows a capture are the first cell's. Any other charge takes the change of the nearest one that was repeated. Counting from the valence-band top, the first cell alone gave (+3/+2) at 0.09 eV; (+2/+1) at 0.39 eV; (+1/0) shallow, about 0.054 eV from the conduction-band bottom by a hydrogen-like model. Not all of that is settled.", "The level (+1/0) is shallow: no supercell had that charge, and a hydrogen-like model with a calculated band mass of 0.59 free-electron masses binds it by roughly 0.054 eV. It isn't clear whether one of its orbitals shifts with a band edge from r²SCAN to HSE06, which leaves its level (+3/+2) unsettled.", "At a charge of +3, it has 6 Se at 2.51 to 2.54 Å. At a charge of +2, with one unpaired electron and 80% of the atoms' spin on six Mo and one Al, it has 6 Se at 2.54 Å. At a charge of +1, it has 6 Se at 2.56 Å.", "From its element at 0 K, whatever else that would form, it costs 0.83 eV less.", "At a charge of +2 the defect can capture an electron from the conduction-band bottom, which frees 1.04 eV. The atoms then move, by 1.9 amu^½ Å in mass-weighted distance, and give 0.02 eV to phonons, so the emission peaks at 1.02 eV. They relax too little within the cell for the phonons' energy to be told from noise, but by a classical estimate the band is 0.07 eV wide at half its height at 300 K. As it came, that energy is 26 meV, for a Huang–Rhys factor of 0.7, which is only for information. The two states' parabolas cross 13.8 eV up, which is the classical barrier to capture without light. Any error in HSE06's gap passes into these energies. With so little relaxation the barrier can't be told from noise either. In our tests of an earlier version of this method in GaN, emission peaks were 0.15 to 0.9 eV too low, or 4 to 26% of its gap.", "Each layer's mean position in its plane was held, since in a supercell one defect can make whole layers slide, as it couldn't in a large crystal. No run was made at a charge of 0, so a deeper state there isn't ruled out. No run was made at a negative charge, since the search stops where PBEsol shows no level of the defect's own for more electrons, so such a state isn't ruled out.", "The energy at a charge of +3 turns on whether one of its orbitals shifts with a band edge from r²SCAN to HSE06, so neither that nor its levels are settled. Whether a charge more positive than +2 is stable isn't known, since that turns on an energy that this method can't give.", "These numbers aren't settled, and are only for information. With the Fermi level at the valence-band top, the formation energy came out at 1.44 eV at a charge of +3. Counted from the valence-band top, the runs put the level (+3/+2) at 0.02 eV.", "The chemical potentials rest on energies at 0 K in r²SCAN+rVV10, by our DFT code, of the elements, the host and any competing phases, each relaxed within its symmetry and searched for lower magnetic states in small cells. Those phases were picked from lists of known and predicted crystals by earlier calculations and learned potentials' estimates, so one may have been missed. Unmeasured cells that seem to be only the host with a little of the guest weren't counted."], "on HSE06": ["Our DFT code then relaxed the perfect cell and three of the defect's structures in HSE06, on the same lattice but without dispersion forces. The perfect cell's atoms moved by up to 0.02 Å, which gained 0.16 eV, and the defect's structures were given the same moves beforehand. The valence-band top and the gap of 1.41 eV are HSE06's by our DFT code for the crystal's own cell, whose atoms were relaxed likewise, but on a k-mesh and with its symmetry kept. That widened the gap by 0.02 eV.", "At each structure's end our DFT code searched for a lower electronic state, with the net spin free. The atoms were held in that search, so it can miss a state that is lower only once they have moved. For the states that count it found none more than 0.03 eV lower.", "With r²SCAN+rVV10, VASP also relaxed the states that are stable or nearly so in a larger supercell, of 114 atoms whose images lie 14.4 Å apart, and corrected them likewise. That changed their energies by +0.02 eV at +3, −0.05 eV at +2 and −0.09 eV at +1. In that cell they and the perfect crystal were last relaxed with four k-points in place of one, which by itself changed their energies by up to 0.02 eV. HSE06 wasn't run in that cell, and its energies at those charges are given the same changes. Any other charge takes the change of the nearest one that was repeated.", "As the Fermi level rises through the gap, the defect's charge goes from +3 to +2, then +1, then 0. (+3/+2) lies 0.01 eV above the valence-band top and 1.41 eV below the conduction-band bottom. (+2/+1) lies 0.32 eV above the valence-band top and 1.09 eV below the conduction-band bottom. (+1/0) is shallow: no supercell had that charge, and a hydrogen-like model with a calculated band mass of 0.59 free-electron masses binds it by roughly 0.054 eV. No negative state was found to be stable in the gap.", "Counting from the valence-band top, the study from r²SCAN+rVV10's energies, in HSE06's gap of 1.39 eV on r²SCAN's structure, has (+3/+2) at 0.02 eV; (+2/+1) at 0.35 eV; (+1/0) shallow, about 0.054 eV from the conduction-band bottom by a hydrogen-like model. Not all of that study's levels are settled.", "At a charge of +3, it has 6 Se at 2.52 Å. At a charge of +2, with one unpaired electron and 68% of the atoms' spin on six Mo and one Al, it has 6 Se at 2.55 Å. At a charge of +1, it has 6 Se at 2.58 Å.", "The defect's own relaxation in HSE06 gained 0.02 eV at +3, 0.01 eV at +2 and 0.00 eV at +1.", "At a charge of +2 the defect can capture an electron from the conduction-band bottom, which frees 1.09 eV. The atoms then move, by 2.0 amu^½ Å in mass-weighted distance, and give 0.03 eV to phonons, so the emission peaks at 1.05 eV. They relax too little within the cell for the phonons' energy to be told from noise, but by a classical estimate the band is 0.10 eV wide at half its height at 300 K. As it came, that energy is 22 meV, for a Huang–Rhys factor of 1.6, which is only for information. The two states' parabolas cross 7.9 eV up, which is the classical barrier to capture without light. Any error in HSE06's gap passes into these energies. With so little relaxation the barrier can't be told from noise either. This hybrid's light, as it's calculated here, wasn't checked against measurement.", "Each layer's mean position in its plane was held, since in a supercell one defect can make whole layers slide, as it couldn't in a large crystal. No run was made at a charge of 0, so a deeper state there isn't ruled out. No run was made at a negative charge, since the search stops where PBEsol shows no level of the defect's own for more electrons, so such a state isn't ruled out. That near the valence-band top, and at so high a charge, (+3/+2) may not lie in the gap at all, given the error of the correction for the cell's size.", "A shallow level's depth isn't the hybrid's own, since the model takes the mass and permittivity that the study in r²SCAN used."], "on DD-RSH-CAM": ["Our DFT code then relaxed the perfect cell and three of the defect's structures in DD-RSH-CAM, on the same lattice but without dispersion forces. The perfect cell's atoms moved by up to 0.02 Å, which gained 0.14 eV, and the defect's structures were given the same moves beforehand. The valence-band top and the gap of 1.38 eV are DD-RSH-CAM's by our DFT code for the crystal's own cell, whose atoms were relaxed likewise, but on a k-mesh and with its symmetry kept. That widened the gap by 0.02 eV. DD-RSH-CAM's share of exact exchange falls from 100% at short range to 8% at long range, which is the inverse of the crystal's electronic permittivity, and is half way between at 0.4 Å. Where a band edge is made of d levels whose shell isn't full, DD-RSH-CAM's gap can be far too wide: by 1 to 3 eV in the monoxides from MnO to NiO (Liu et al., 2020, J. Phys.: Condens. Matter 32, 015502). In our tests it is 0.7 eV too wide in TiO₂, whose shell is empty, and in LiCoO₂, whose cobalt has no moment, it is 6.5 eV where HSE06 gives 4.2.", "At each structure's end our DFT code searched for a lower electronic state, with the net spin free. The atoms were held in that search, so it can miss a state that is lower only once they have moved. For the states that count it found none more than 0.03 eV lower.", "With r²SCAN+rVV10, VASP also relaxed the states that are stable or nearly so in a larger supercell, of 114 atoms whose images lie 14.4 Å apart, and corrected them likewise. That changed their energies by +0.02 eV at +3, −0.05 eV at +2 and −0.09 eV at +1. In that cell they and the perfect crystal were last relaxed with four k-points in place of one, which by itself changed their energies by up to 0.02 eV. DD-RSH-CAM wasn't run in that cell, and its energies at those charges are given the same changes. Any other charge takes the change of the nearest one that was repeated.", "As the Fermi level rises through the gap, the defect's charge goes from +2 to +1, then 0. (+2/+1) lies 0.28 eV above the valence-band top and 1.10 eV below the conduction-band bottom. (+1/0) is shallow: no supercell had that charge, and a hydrogen-like model with a calculated band mass of 0.59 free-electron masses binds it by roughly 0.054 eV. No negative state was found to be stable in the gap.", "Counting from the valence-band top, the study from r²SCAN+rVV10's energies, in HSE06's gap of 1.4 eV, has (+3/+2) at 0.02 eV; (+2/+1) at 0.35 eV; (+1/0) shallow, about 0.054 eV from the conduction-band bottom by a hydrogen-like model. That puts (+3/+2) 1.37 eV and (+2/+1) 1.04 eV below HSE06's conduction-band bottom. Not all of that study's levels are settled.", "At a charge of +2, with one unpaired electron and 66% of the atoms' spin on six Mo and one Al, it has 6 Se at 2.56 Å. At a charge of +1, it has 6 Se at 2.58 Å.", "The defect's own relaxation in DD-RSH-CAM gained 0.01 eV at +3, 0.00 eV at +2 and 0.00 eV at +1.", "At a charge of +2 the defect can capture an electron from the conduction-band bottom, which frees 1.10 eV. The atoms then move, by 1.9 amu^½ Å in mass-weighted distance, and give 0.02 eV to phonons, so the emission peaks at 1.08 eV. They relax too little within the cell for the phonons' energy to be told from noise, but by a classical estimate the band is 0.08 eV wide at half its height at 300 K. As it came, that energy is 21 meV, for a Huang–Rhys factor of 1.2, which is only for information. The two states' parabolas cross 12.0 eV up, which is the classical barrier to capture without light. Any error in DD-RSH-CAM's gap passes into these energies. With so little relaxation the barrier can't be told from noise either. This hybrid's light, as it's calculated here, wasn't checked against measurement.", "Each layer's mean position in its plane was held, since in a supercell one defect can make whole layers slide, as it couldn't in a large crystal. No run was made at a charge of 0, so a deeper state there isn't ruled out. No run was made at a negative charge, since the search stops where PBEsol shows no level of the defect's own for more electrons, so such a state isn't ruled out. That near the valence-band top, and at so high a charge, (+2/+1) may not lie in the gap at all, given the error of the correction for the cell's size.", "A shallow level's depth isn't the hybrid's own, since the model takes the mass and permittivity that the study in r²SCAN used."]}, "run_times": ["HSE06 single point, with a search for lower states, in our DFT code, 2 runs (54 to 55 atoms): 260 to 709 s each on 8 vCPUs (AMD EPYC, Intel Xeon).", "HSE06 relaxation, with a search for lower states, in our DFT code, 4 runs (54 to 55 atoms): 465 to 1,993 s each on 8 vCPUs (Intel Xeon).", "HSE06 band edges of the host in our DFT code (6 atoms): 7 s on 16 vCPUs (AMD EPYC).", "HSE06 relaxation of the host's own cell in our DFT code (6 atoms): 10 s on 8 vCPUs (AMD EPYC).", "HSE06 band edges of the host in our DFT code (6 atoms): 25 s on 8 vCPUs (Intel Xeon).", "DD-RSH-CAM single point, with a search for lower states, in our DFT code, 2 runs (54 to 55 atoms): 126 to 1,775 s each on 8 vCPUs (AMD EPYC, Intel Xeon).", "DD-RSH-CAM relaxation, with a search for lower states, in our DFT code, 4 runs (54 to 55 atoms): 312 to 3,339 s each on 8 vCPUs (AMD EPYC, Intel Xeon).", "DD-RSH-CAM band edges of the host in our DFT code (6 atoms): 7 s on 16 vCPUs (AMD EPYC).", "DD-RSH-CAM relaxation of the host's own cell in our DFT code (6 atoms): 13 s on 8 vCPUs (AMD EPYC).", "DD-RSH-CAM band edges of the host in our DFT code (6 atoms): 30 s on 8 vCPUs (Intel Xeon).", "HSE06 single point of a reference in our DFT code (1 atoms): 11 s on 8 vCPUs (AMD EPYC).", "r²SCAN+rVV10 single point, with a search for lower states, in our DFT code, 4 runs (54 to 55 atoms): 118 to 218 s each on 8 vCPUs (AMD EPYC, Intel Xeon).", "r²SCAN+rVV10 single point of a reference in our DFT code (1 atoms): 2 s on 8 vCPUs (AMD EPYC).", "G₀W₀ of the host in our DFT code (6 atoms): 16 s on 16 vCPUs (AMD EPYC).", "G₀W₀ of a doped supercell in our DFT code (55 atoms): 120 s on 16 vCPUs (AMD EPYC)."]}